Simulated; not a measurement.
{"formula": "Sn2SbO6", "space_group": "P4_2/mnm", "property": "optical response and colour of a metal", "method": {"name": "r²SCAN", "program": "dft", "known_error": "In our tests on 21 metals, its reflectance near 633 nm missed the measured one by 4 percentage points in the median, but by 19 to 28 in copper, TiN and AuAl₂, and in an earlier test by 38 in VN."}, "notes": ["The spectrum is that of independent particles, without local fields or spin–orbit coupling. The free electrons' damping isn't calculated, but taken as 0.1 eV. The transitions between bands are smeared by 0.1 eV, and their lifetimes, which would smooth peaks and dips, are left out.", "A reflectance is a flat surface's at normal incidence, and the colour is that of its mirror reflection in daylight. They and ε are means over polarisations. The film is free-standing and has that mean ε, and the sunlight is AM1.5G. The sphere is far smaller than the wavelength, and a value for a range is a mean over photon energy. The dip is the lowest clear local minimum from 390 to 750 nm, and its place is only rough.", "The lowest plasmon is taken as the first energy at which ε₁ rises through zero with an ε₂ under 2, or under 5 if that zero is sharp. The strongest peak of energy loss can lie far higher."], "caution": "The crystal's structure or ground state is in some doubt; see the notes after the results.", "structure": {"cell": {"a": 4.816, "c": 9.77}, "sites": [["Sn", "4e", 0, 0, 0.3334], ["Sb", "2a", 0, 0, 0], ["O", "4f", 0.3066, 0.3066, 0], ["O", "8j", 0.306, 0.306, 0.3323]], "relaxed_in": "r²SCAN", "starting_structure": "a calculated one from the Alexandria database"}, "values": {"unscreened_plasma_energy_of_free_electrons_eV": 2.66, "least_unscreened_plasma_energy_over_polarisations_eV": 2.45, "polarisation_of_plasmon_and_onset": "across c", "lowest_plasmon_eV": 1.3, "interband_onset_eV": null, "width_of_clear_window_above_plasmon_eV": 0.33, "reflectance_percent": {"450 nm": 6, "550 nm": 12, "633 nm": 16, "650 nm": 15}, "permittivity_at_633_nm": {"ε1": 2.7, "ε2": 3.1}, "dip_in_reflectance": {"wavelength_nm": 460, "reflectance_percent": 6}, "interband_ε2": {"0.5 eV": 7.4, "0.75 eV": 2.0, "1 eV": 0.74, "1.25 eV": 0.3, "1.5 eV": 0.18, "2 eV": 3.1, "3 eV": 0.51, "5 eV": 1.0}, "colour_CIELAB": {"L*": 41, "a*": 7, "b*": 20, "C*": 21}, "sunlight_absorbed_by_an_opaque_piece_percent": 74, "daylight_through_a_10_nm_film_percent": 79, "width_of_hyperbolic_range_eV": 0.0, "absorption_of_a_small_sphere_in_water_um2_per_um3": {"400 to 700 nm": 11, "700 to 1350 nm": 18}, "mean_interband_ε2_from_800_to_2500_nm": 1.5}, "ground_state": {"method": "r²SCAN", "program": "dft", "energy_above_hull_meV_per_atom": 108, "magnetic_order": "none"}, "notes_on_the_results": {"notes": ["The free electrons' plasma energy is 2.66 eV (2.8 across c and 2.4 along c). The plasmon is given for light polarised across c, where the crystal conducts best. With the transitions between bands, the lowest plasmon lies at 1.30 eV, where that polarisation's ε₁ rises through zero and ε₂, with the free electrons' part, is 0.69. By axis, the lowest plasmons are: 1.30 eV across c and 1.20 eV along c.", "Up to 8 eV, the mean ε₂ of the transitions between bands has local peaks of 3.0 at 2.0 eV and 1.4 at 4.3 eV. For light polarised across c, the ε₂ of the transitions between bands is already over 1 at 0.3 eV, the lowest energy that is looked at, so no onset is given. But it falls under 1 higher up. Counting only energies below 5 eV, it stays there longest from 2.62 eV, and that stretch ends at 3.91 eV. It stays under 1 from the plasmon up to 1.63 eV, which is a clear window of 0.33 eV.", "At 633 nm, depending on the polarisation, it reflects 13% across c and 22% along c, a contrast of 9 points.", "Between 0.5 and 5 eV, a small sphere of it in water absorbs with its most prominent peak at 0.99 eV, where its cross-section for each volume is 75 μm² per μm³ and ε is −3.3 + 0.95i for the polarisation that absorbs most. The sphere's plasmon needs ε₁ near −3.5 and a small ε₂.", "From 1.20 eV to 1.30 eV, ε₁ is negative for one polarisation and positive for another. But to count as hyperbolic it has to be larger in size than ε₂ in both, and no such range is 0.05 eV wide. Within that stretch it comes nearest at 1.23 eV, where ε is −0.72 + 0.86i across c and 0.37 + 0.40i along c.", "The remaining notes are on the crystal's structure and ground state.", "By the formula's charges, its Sb has a partly filled s shell, so in the real crystal those ions may split into two valences and open a gap. In our tests BaBiO₃, SrBiO₃ and BiO₂ were metals with one Bi site, but had gaps in lower forms with two."]}, "run_times": {"this_property": ["r²SCAN single point with independent-particle optics (18 atoms, 294 k-points, 147-point k-mesh for the optics, 152 bands, k·p interpolation between the k-points): 1.7 min on 4 vCPUs (Intel Xeon)."]}}